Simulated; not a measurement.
{"formula": "PbAlRuO6", "space_group": "P-31c", "property": "effective masses", "method": {"name": "r²SCAN without spin–orbit coupling or phonons, as the bare bands' conductivity masses, averaged over each edge's carriers at 300 K", "program": "The DFT code and BoltzTraP2 26.3.1", "known_error": "We have no test on magnets or on bands as narrow as its holes', whose masses depend strongly on the functional, and whose real carriers often hop as small polarons."}, "notes": ["A carrier's mass is the harmonic mean over directions.", "The distance to the next band is the least at one k-point, among the states within 0.1 eV of the edge.", "The masses are averaged over magnetic domains.", "Spin–orbit coupling on its heavy atoms can change the masses markedly.", "The moments are held in their order, which a real crystal may have lost at 300 K. Another order, even of nearly the same energy, can halve or double a heavy mass.", "The remaining notes are on the crystal's structure and ground state.", "A non-collinear magnetic order, of which none was calculated, may be lower.", "The magnetic orders were compared without spin–orbit coupling, which is strong on Ru, and can change which is lowest.", "r²SCAN can choose the wrong magnetic order, or give one to a crystal that really has none."], "caution": "Some of these results are doubtful; see the notes after them.", "values": {"electron_mass_mₑ": 2.2, "electron_masses_by_direction_mₑ": {"in the ab plane": 1.8, "along c": 3.5}, "electron_density_of_states_mass_mₑ": 3.1, "effective_density_of_conduction_states_at_300_K_per_cm3": 1.3e+20, "distance_to_the_next_conduction_band_of_its_spin_eV": 0.0, "hole_mass_mₑ": 4.7, "hole_masses_by_direction_mₑ": {"in the ab plane": 6.7, "along c": 2.9}, "hole_density_of_states_mass_mₑ": 5.7, "effective_density_of_valence_states_at_300_K_per_cm3": 3.4e+20, "distance_to_the_next_valence_band_of_its_spin_eV": 0.0}, "structure": {"cell": {"a": 5.019, "c": 9.168}, "sites": [["Pb", "2b", 0, 0, 0], ["Al", "2c", "1/3", "2/3", 0.25], ["Ru", "2d", "2/3", "1/3", 0.25], ["O", "12i", 0.0071, 0.365, 0.137]], "relaxed_in": "r²SCAN", "starting_structure": "a calculated one from the Alexandria database"}, "ground_state": {"method": "r²SCAN", "program": "dft", "energy_above_hull_meV_per_atom": 15, "magnetic_order": "antiferromagnetic"}, "notes_on_the_results": {"notes": ["The gap of these bands, 0.69 eV, is well under HSE06's, 1.88, so their edges may be other states than the real ones, or have other shapes.", "The magnetic cell is twice as large as the crystal's primitive cell. That folds the bands, so the next band can be the same one, brought from another wavevector.", "The remaining notes are on the crystal's structure and ground state.", "The ground state's band edges weren't searched for again with spin–orbit coupling, so its gap with that may be too wide.", "Without a U, the gap in r²SCAN of a compound with moments on an open d shell can be several times too narrow."]}, "run_times": {"this_property": ["r²SCAN single point with band energies, 7 runs (36 atoms, 90 k-points, spin-polarised): from 14 s (bands at 1 k-point) to 4.0 min (bands at 320 k-points) on 16 vCPUs, summing to 12 min.", "BoltzTraP2, band interpolation and Boltzmann transport (36 atoms, 16 bands, 595 irreducible k-points): 40 s on 4 vCPUs (AMD EPYC).", "Together these used 3.2 vCPU-hours."]}}